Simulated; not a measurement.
{"series": "Ta on C's site in 4H-SiC, at each charge, as a scatterer of heat", "what_changes": "the charge", "about": "These values are gathered from the members' own records, and the series may have further members that aren't given here. A pair of members is compared in the methods that have both. The methods disagree on it if two put it in opposite orders, each by more than any stated margin, and it's otherwise too close to tell if one is within that margin. Signs are counted likewise. A percentage is null where the mean size is within the margin. Agreement between methods doesn't show that they're right.", "quantities": [{"quantity": "the thermal resistivity that 1e20 defects per cm³ add at 300 K, in m K/kW", "methods_and_checks": ["Each value is from VASP's force constants in that method, our T-matrix for one defect, and phono3py's Boltzmann equation, with our own sum over the three lowest branches. HSE06 and PBEsol take part of their force constants from r²SCAN, so the three aren't independent. Scattering by free carriers is left out, and for dopants that give them the measured added resistivity is typically four times r²SCAN's. For other impurities r²SCAN's is typically off by a factor of 1.6, either way. Both missed our pass mark of 1.5. Defects nearly always lower the conductivity, so the tally of signs says little here."], "members": [{"member": "a charge of +3", "note": "It's at 2a (0, 0, 0.1874). In r²SCAN the guest has moved 1.4 Å off the site of the C that it replaces, so it isn't a plain substitution, and is more like an interstitial beside a vacancy.", "r²SCAN": 9.51, "HSE06": 9.29, "PBEsol": 10.0}, {"member": "a charge of +2", "note": "It's at 2a (0, 0, 0.1874). In r²SCAN the guest has moved 0.9 Å off the site of the C that it replaces, so it isn't a plain substitution.", "r²SCAN": 9.3, "HSE06": 9.02, "PBEsol": 10.1}, {"member": "a charge of +1", "note": "It's at 2a (0, 0, 0.1874). In r²SCAN the guest has moved 0.9 Å off the site of the C that it replaces, so it isn't a plain substitution.", "r²SCAN": 8.51, "HSE06": 8.4, "PBEsol": 8.89}], "agreement": {"all methods": {"on_each_member's_sign": {"agree": 3, "disagree": 0}, "on_each_pair's_order": {"agree": 2, "disagree": 1}}, "HSE06 against r²SCAN": {"on_each_member's_sign": {"agree": 3, "disagree": 0}, "on_each_pair's_order": {"agree": 3, "disagree": 0}, "mean_difference": -0.203, "mean_absolute_difference_as_percent_of_the_mean_size": 2.2, "mean_absolute_difference_in_changes_between_members_as_percent_of_their_mean_size": 17.0}, "PBEsol against r²SCAN": {"on_each_member's_sign": {"agree": 3, "disagree": 0}, "on_each_pair's_order": {"agree": 2, "disagree": 1}, "mean_difference": 0.557, "mean_absolute_difference_as_percent_of_the_mean_size": 6.1, "mean_absolute_difference_in_changes_between_members_as_percent_of_their_mean_size": 42.0}}}, {"quantity": "the fall in the conductivity, as a mean over directions, at 300 K with 1e20 defects per cm³, in per cent", "methods_and_checks": ["Each value is from VASP's force constants in that method, our T-matrix for one defect, and phono3py's Boltzmann equation, with our own sum over the three lowest branches. HSE06 and PBEsol take part of their force constants from r²SCAN, so the three aren't independent. Scattering by free carriers is left out, and for dopants that give them the measured added resistivity is typically four times r²SCAN's. For other impurities r²SCAN's is typically off by a factor of 1.6, either way. Both missed our pass mark of 1.5. Defects nearly always lower the conductivity, so the tally of signs says little here."], "members": [{"member": "a charge of +3", "note": "It's at 2a (0, 0, 0.1874). In r²SCAN the guest has moved 1.4 Å off the site of the C that it replaces, so it isn't a plain substitution, and is more like an interstitial beside a vacancy.", "r²SCAN": 79.7, "HSE06": 80.8, "PBEsol": 80.6}, {"member": "a charge of +2", "note": "It's at 2a (0, 0, 0.1874). In r²SCAN the guest has moved 0.9 Å off the site of the C that it replaces, so it isn't a plain substitution.", "r²SCAN": 79.3, "HSE06": 80.4, "PBEsol": 80.7}, {"member": "a charge of +1", "note": "It's at 2a (0, 0, 0.1874). In r²SCAN the guest has moved 0.9 Å off the site of the C that it replaces, so it isn't a plain substitution.", "r²SCAN": 77.8, "HSE06": 79.2, "PBEsol": 78.7}], "agreement": {"margin": 1.0, "all methods": {"on_each_member's_sign": {"agree": 3, "disagree": 0}, "on_each_pair's_order": {"agree": 2, "disagree": 0, "too_close_to_tell": 1}}, "HSE06 against r²SCAN": {"on_each_member's_sign": {"agree": 3, "disagree": 0}, "on_each_pair's_order": {"agree": 2, "disagree": 0, "too_close_to_tell": 1}, "mean_difference": 1.2, "mean_absolute_difference_as_percent_of_the_mean_size": 1.5, "mean_absolute_difference_in_changes_between_members_as_percent_of_their_mean_size": 15.8}, "PBEsol against r²SCAN": {"on_each_member's_sign": {"agree": 3, "disagree": 0}, "on_each_pair's_order": {"agree": 2, "disagree": 0, "too_close_to_tell": 1}, "mean_difference": 1.07, "mean_absolute_difference_as_percent_of_the_mean_size": 1.4, "mean_absolute_difference_in_changes_between_members_as_percent_of_their_mean_size": 26.3}}}, {"quantity": "the guest's mean stiffness against being moved alone, as a change in per cent from that of the atom that it replaces", "methods_and_checks": ["Each value is from VASP's force constants in that method, our T-matrix for one defect, and phono3py's Boltzmann equation, with our own sum over the three lowest branches. HSE06 and PBEsol take part of their force constants from r²SCAN, so the three aren't independent. Scattering by free carriers is left out, and for dopants that give them the measured added resistivity is typically four times r²SCAN's. For other impurities r²SCAN's is typically off by a factor of 1.6, either way. Both missed our pass mark of 1.5."], "members": [{"member": "a charge of +3", "note": "It's at 2a (0, 0, 0.1874). In r²SCAN the guest has moved 1.4 Å off the site of the C that it replaces, so it isn't a plain substitution, and is more like an interstitial beside a vacancy.", "r²SCAN": 40.0, "HSE06": 40.0, "PBEsol": 40.0}, {"member": "a charge of +2", "note": "It's at 2a (0, 0, 0.1874). In r²SCAN the guest has moved 0.9 Å off the site of the C that it replaces, so it isn't a plain substitution.", "r²SCAN": -3.0, "HSE06": -3.0, "PBEsol": -3.0}, {"member": "a charge of +1", "note": "It's at 2a (0, 0, 0.1874). In r²SCAN the guest has moved 0.9 Å off the site of the C that it replaces, so it isn't a plain substitution.", "r²SCAN": 23.0, "HSE06": 21.0, "PBEsol": 20.0}], "agreement": {"margin": 2.0, "all methods": {"on_each_member's_sign": {"agree": 3, "disagree": 0}, "on_each_pair's_order": {"agree": 3, "disagree": 0}}, "HSE06 against r²SCAN": {"on_each_member's_sign": {"agree": 3, "disagree": 0}, "on_each_pair's_order": {"agree": 3, "disagree": 0}, "mean_difference": -0.667, "mean_absolute_difference_as_percent_of_the_mean_size": 3.0, "mean_absolute_difference_in_changes_between_members_as_percent_of_their_mean_size": 4.7}, "PBEsol against r²SCAN": {"on_each_member's_sign": {"agree": 3, "disagree": 0}, "on_each_pair's_order": {"agree": 3, "disagree": 0}, "mean_difference": -1.0, "mean_absolute_difference_as_percent_of_the_mean_size": 4.5, "mean_absolute_difference_in_changes_between_members_as_percent_of_their_mean_size": 7.0}}}]}